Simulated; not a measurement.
{"formula": "Y3ZnGa3Sn2", "space_group": "P-62m", "property": "Bader charges", "method": {"name": "r²SCAN, with Bader's analysis of the density", "program": "our DFT code", "known_error": "In our tests on over 100 crystals, our DFT code's and VASP's mean charges of an element differed by 0.01 e in the median, and by about 0.3 e at most, in perchlorates, where our DFT code's match a calculation with all the electrons."}, "notes": ["A Bader charge is not an oxidation state: in a salt it's usually smaller, and in an alloy it also counts how the atoms share the space.", "Our own script averages the atoms' charges, and gives any maximum of the density on a bond between two like atoms of a non-metal or metalloid to those atoms.", "Electrons between the atoms, as in an electride, count as an atom's unless the density has a maximum there.", "The values leave out spin–orbit coupling."], "values": {"mean_charges_e": {"Y": 1.55, "Zn": -0.5, "Ga": -0.46, "Sn": -1.38}, "mean_basin_volumes_Å3": {"Y": 17.0, "Zn": 17.9, "Ga": 22.0, "Sn": 32.4}}, "structure": {"cell": {"a": 7.386, "c": 4.232}, "sites": [["Y", "3f", 0.3803, 0, 0], ["Zn", "1a", 0, 0, 0], ["Ga", "3g", 0.7643, 0, 0.5], ["Sn", "2d", "1/3", "2/3", 0.5]], "relaxed_in": "r²SCAN", "starting_structure": "a calculated one from the Alexandria database"}, "ground_state": {"method": "r²SCAN", "program": "our DFT code", "energy_above_hull_meV_per_atom": 139, "magnetic_order": "none"}, "run_times": {"this_property": ["Our DFT code, r²SCAN single point with Bader charges (9 atoms, 588 k-points): 46 s on 4 vCPUs (Intel Xeon)."]}}